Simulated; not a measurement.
{"formula": "Y4CoSe3", "space_group": "P2/c", "property": "magnetic ground state among collinear orders", "method": {"name": "r²SCAN", "program": "dft", "known_error": "On insulators without a U in our tests, it told rightly whether a magnet has a net moment or is an antiferromagnet in 124 of 135, missed measured ordered moments by 0.4 μB on average, and gave an order to 9 of 22 that really have none. Its competing phases and elements may have used any of our builds. Put on one zero, their energies agreed within 0.13 meV per atom in nine of ten, but about one magnetic run in fifty ended in another state."}, "notes": ["The moments are spins alone, and a site's is that within a sphere whose radius is about 0.4 of its atom's shortest bond.", "A label such as Y2 counts that element's sites, in the structure's order."], "caution": "Some of these results are doubtful; see the notes after them.", "structure": {"cell": {"a": 7.192, "b": 8.21, "c": 6.949, "beta": 109.28}, "sites": [["Y", "4g", 0.2221, 0.1142, 0.0023], ["Y", "4g", 0.2311, 0.346, 0.4769], ["Co", "2e", 0, 0.1196, 0.25], ["Se", "2e", 0, 0.6151, 0.25], ["Se", "2f", 0.5, 0.3849, 0.25], ["Se", "2f", 0.5, 0.875, 0.25]], "relaxed_in": "r²SCAN", "starting_structure": "a calculated one from the Alexandria database"}, "values": {"magnetic_order": "antiferromagnetic", "kind_of_order_is_decided_in_this_method": true, "net_moment_μB_per_formula_unit": 0.0, "site_moments_μB": {"Y2": [0.16, -0.16], "Co": [0.91, -0.91]}, "list_of_orders": [{"order": "the ground state's order (spins opposed in all of the Co–Co pairs at 3.92 Å, none at 7.17 Å and all at 7.23 Å)", "energy_meV_per_magnetic_atom": -132}, {"order": "spins opposed in all of the Co–Co pairs at 3.92 Å, half at 7.17 Å and none at 7.23 Å", "energy_meV_per_magnetic_atom": -114}, {"order": "spins opposed in all of the Co–Co pairs at 3.92 Å, half at 7.17 Å and all at 7.23 Å", "energy_meV_per_magnetic_atom": -109}, {"order": "spins opposed in all of the Co–Co pairs at 3.92 Å, all at 7.17 Å and none at 7.23 Å", "energy_meV_per_magnetic_atom": -103}, {"order": "parallel spins on Co (0.6 μB on Co)", "energy_meV_per_magnetic_atom": 0}]}, "ground_state": {"method": "r²SCAN", "program": "dft", "energy_above_hull_meV_per_atom": 30}, "notes_on_the_results": {"notes": ["By their coarse meshes of k-points, the list's energies can be several meV off.", "Spins are opposed in all of the Co–Co pairs at 3.99 Å. The spins form alternating (112) layers, 2.5 Å apart. The pairs that Se bridges at over 140° are Y–Se–Y at 5.74 Å (167°), all opposed; and Y–Se–Y at 5.81 Å (167°), all parallel.", "This is the lowest state found from 16 collinear starts. The list's distances and energies, per Co, are from rougher runs with fewer k-points, on the structure relaxed from parallel spins. With the two compared states relaxed and with the full k-points, this state lies 155 meV per Co below the state whose large Co spins are parallel. The list leaves out further states, from −63 up.", "Calculated moments can open a gap as narrow as this crystal's in one that is really a metal, as r²SCAN's do in TaSe₂, though a real gap may also be wider."]}}